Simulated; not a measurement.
{"formula": "ErZnAsO", "space_group": "P4/nmm", "property": "surface energy and band edges", "of": {"face": "(1 0 2)", "termination": "ZnO, with As at 0.39 Å beneath it as cut"}, "method": {"name": "r²SCAN on a slab, with HSE06 for the band edges that are marked so", "program": "our DFT code", "known_error": "In our tests on ten faces, ionisation energies were on average 0.4 eV off in HSE06 and 0.8 in r²SCAN, and up to 1.1 and 1.7 too low (MgO), and seven faces' affinities 0.3 and 0.4 eV off on average, and up to 0.9 and 1.2; the surface energy is untested."}, "notes": ["The band edges are the crystal's own, and leave out the face's states in the gap.", "The cut breaks 8.7 Er–As (3.26 Å), 4.4 Er–O (2.22 Å) and 4.4 Zn–As (2.53 Å) bonds per nm², besides 4.4 Zn–Zn (2.76 Å) contacts, for the two new faces together.", "The band edges leave out the 4f levels of Er, which may really lie in the gap and set the ionisation energy or the affinity.", "The slab is bare and stoichiometric. A learned potential (PET-OMat) chose its cut and starting positions, from which r²SCAN relaxed it, with its middle held. A reconstruction may have been missed.", "The remaining notes are on the crystal's structure and ground state.", "Er is calculated as trivalent, with its 4f electrons held in the core, so their moment and levels are left out. Its PAW file is pslibrary's, regenerated with an added f projector that was set by agreement with VASP.", "The gap in r²SCAN is typically 20 to 30% too narrow, by our tests."], "values": {"surface_energy_J_per_m2": 0.77, "ionisation_energy_eV": 4.27, "electron_affinity_eV": 2.71, "ionisation_energy_hse06_eV": 4.42, "electron_affinity_hse06_eV": 2.68, "gap_at_face_eV": 1.12, "filled_surface_states_above_valence_top_eV": 0.44, "tensile_surface_stress_averaged_over_directions_N_per_m": 1.4, "outer_atoms_move_out_from_slab_middle_A": {"Zn": -0.17, "O": -0.12}}, "structure": {"origin_choice": 2, "cell": {"a": 3.901, "c": 8.821}, "sites": [["Er", "2c", 0.25, 0.25, 0.3799], ["Zn", "2a", 0.75, 0.25, 0], ["As", "2c", 0.25, 0.25, 0.817], ["O", "2b", 0.75, 0.25, 0.5]], "relaxed_in": "r²SCAN", "starting_structure": "a calculated one from the Materials Project", "slab": {"atoms": 48, "thickness_A": 17.5, "surface_cell": {"a": 3.9, "b": 11.78, "gamma": 90.0}}}, "ground_state": {"method": "r²SCAN", "program": "our DFT code", "energy_above_hull_meV_per_atom": 0, "magnetic_order_without_4f_moments": "none"}, "run_times": {"this_property": ["The learned potential PET-OMat, first guess at the structure, which DFT may not use (8 atoms): 10 s on 4 vCPUs (AMD EPYC).", "The learned potential PET-OMat, screening and relaxations of candidate slabs, 3 runs (at most 128 atoms): from 41 s (1 face) to 3.2 min (12 faces) on 16 vCPUs, summing to 4.9 min.", "Our DFT code, r²SCAN relaxation in a fixed cell, 9 runs (cell with vacuum): from 14 s (32 atoms, 9 k-points, 5 steps) to 46 s (48 atoms, 49 k-points, 4 steps) on 16 vCPUs (AMD EPYC), summing to 4.3 min.", "Our DFT code, r²SCAN single point, 12 runs: from 8 s (8 atoms, 108 k-points) to 53 s (32 atoms, 12 k-points, cell with vacuum) on 4 vCPUs (AMD EPYC), summing to 5.8 min.", "Our DFT code, r²SCAN single point, 7 runs: from 20 s (40 atoms, 18 k-points, cell with vacuum) to 84 s (48 atoms, 100 k-points, cell with vacuum) on 16 vCPUs (AMD EPYC), summing to 4.6 min.", "Our DFT code, r²SCAN single point with band energies, 3 runs (bands at 21 k-points, cell with vacuum): from 41 s (40 atoms, 18 k-points) to 47 s (48 atoms, 12 k-points) on 16 vCPUs (AMD EPYC), summing to 2.2 min.", "Our DFT code, r²SCAN single point with band energies (8 atoms, 64 k-points, bands at 1 k-point): 7 s on 4 vCPUs (AMD EPYC).", "Our DFT code, HSE06 single point with band energies (8 atoms, 64 k-points, bands at 1 k-point): 26 s on 16 vCPUs (AMD EPYC).", "Our DFT code, HSE06 single point, 4 runs (cell with vacuum): from 5.0 min (24 atoms, 8 k-points) to 46 min (32 atoms, 16 k-points) on 16 vCPUs (AMD EPYC), summing to 1.7 h.", "Together these used 32 vCPU-hours.", "These runs were for 5 cuts of its faces together."]}}